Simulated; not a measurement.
{"what": "One Ar atom of 50 eV hits Ge(100)-(2×1), with one Cl on each dimer atom, along the normal, as an ion from a plasma would", "aimed_at": "point 2 of an evenly scattered sequence", "series": "Other records change one of the energy, the projectile, the angle, the aim and the surface.", "method": "Born–Oppenheimer dynamics on r²SCAN forces from plane-wave PAW DFT in VASP, at a cutoff of 400 eV, with the PAW files Ge_d, H_GW, Cl_h and Ar_GW, the Γ point, Gaussian smearing of 0.08 eV and no dipole correction. Our script moved the atoms by velocity Verlet, with a varying time step. The slab was relaxed in r²SCAN, to forces of 0.04 eV/Å, and starts at rest, with no thermal or zero-point motion. The Ar arrives as a neutral atom with 50 eV far from the surface, and stands for an ion that has been neutralised on its way in. The atoms at the slab's back are on weak springs, with friction and a mass of at least 16 daltons, so that they take up the shock as a deep solid would. Atoms over 6.4 Å to the side of the first contact have a weaker friction, which takes up what would have spread sideways, unless the projectile has touched them or they're off their sites. Spin-polarised states are tried as atoms come loose. They're also tried every 70 steps while a bond is broken. From 226 fs on, up to 32 more trials come every four steps while a recoil of B, C, N, O, S, Se, Mo or W that has been torn from its bonds has no moment, or has come back with a high spin (when a lower one is tried), and up to 20 of them every ten steps while a bond is broken and there's no spin. A torn recoil counts as loose. If a trial's state is lower, and the atom or group that gains the moment is loose, that gets the difference back as motion, having been pulled back by too high a state. Otherwise the difference is lost. Whatever comes clear of the slab is taken out of the cell, and its energy is corrected for the rest of its way by calculating it and the slab apart. The run ends 60 fs after the last atom had 1 eV or was on its way out, or at a limit of time or steps. It goes on for up to 510 fs after the hardest collision while a halogen, or a projectile heavier than He, is driven in and most of the energy is potential, since it may then rebound. If a bond has changed, an atom other than H is over 2 Å from its place, or the slab has gained or lost an atom, it's then relaxed with its back held, which is a sudden quench.", "surface": "The slab was cut from the bulk crystal, with 7 atomic layers and an H-capped back. The lowest 2 layers and their H are held. For this impact it was repeated sideways, to 2 times the area and thickened by 2.8 Å of its crystal. The cell is Ge₁₄₄Cl₁₆H₃₂, over 256 Å², and 14.1 Å thick. Here only 64 atoms count as its back, and the rest are free.", "known_errors": "This is one trajectory, and no yield or mean. The first collision changes smoothly with the aim and the energy, but what leaves and what damage stays can change wholly with a shift of a few tenths of an Å, as a real surface's vibrations would bring. The surface is undamaged, where one under a plasma is soon disordered. The electrons stay in their ground state, so an ion's neutralisation energy and any heating of the electrons are left out. Along the part of its path that lies no more than 1 Å outside the slab, Lindhard and Scharff's formula puts the projectile's loss to them at 4.9 eV (10% of its energy), which is only a rough guide for so slow an atom. The usual cells' sizes and frictions were tested with the learned potential NEP89 and a ZBL repulsion, on 780 impacts of Ar at 25 to 75 eV on 13 surfaces, against cells of about 800 to 1,500 atoms, which for the amorphous ones were wider but no deeper. The projectile's fate was the same in 97%, and the energy that it kept differed by a mean 0.4% of the impact's. Where either cell lost an atom off its top, both lost as many in about 70%. The counts of broken bonds differed by 28% of their mean. This sort of impact hasn't been checked against measurements.", "depths": "Depths count down from the host's top, which is the highest atom of its own elements in the slab at rest, outside any loose molecule, and are negative above that. Bonds are judged by distance.", "first_atoms_near_the_line_of_flight_in_r²SCAN": [{"atom": "Ge", "depth_Å": 2.56, "off_the_line_by_Å": 0.71, "bonded_to": "4 Ge", "its_shortest_bond_Å": 2.46}, {"atom": "Ge", "depth_Å": 4.01, "off_the_line_by_Å": 1.29, "bonded_to": "4 Ge", "its_shortest_bond_Å": 2.47}, {"atom": "Ge", "depth_Å": 8.34, "off_the_line_by_Å": 0.71, "bonded_to": "4 Ge", "its_shortest_bond_Å": 2.44}, {"atom": "Ge", "depth_Å": 9.73, "off_the_line_by_Å": 1.29, "bonded_to": "4 Ge", "its_shortest_bond_Å": 2.44}], "outcome_in_r²SCAN": "The Ar is reflected, and keeps 8.90 eV (17.8% of its energy). Knocked out through the back: Ge. The impact reaches the slab's back, so the slab wasn't relaxed.", "the_trajectory_in_r²SCAN": {"fs": 691, "steps": 297, "the_projectile's_greatest_depth_Å": 1.52, "its_closest_approaches_Å": {"Cl": 2.42, "Ge": 1.36}, "falls_to_a_lower_electronic_state": ["0.10 eV at 77 fs", "0.04 eV at 664 fs"], "what_came_clear": [{"what": "Ar", "through": "the top", "clear_after_fs": 179, "kinetic_energy_far_away_eV": 8.9, "degrees_from_the_normal": 15, "turned_by_degrees": 165, "cost_of_the_rest_of_its_way_when_taken_out_eV": 0.02}, {"what": "Ge", "through": "the back", "clear_after_fs": 220, "from_depths_Å": [8.3], "kinetic_energy_far_away_eV": 9.33, "degrees_from_the_normal": 2, "cost_of_the_rest_of_its_way_when_taken_out_eV": 0.14}], "greatest_kinetic_energy_of_one_of_the_slab's_atoms_eV": {"Ge": {"in_the_trajectory": 29.53, "from_a_head-on_collision_of_two_free_atoms": 45.79}, "Cl": {"in_the_trajectory": 0.76, "from_a_head-on_collision_of_two_free_atoms": 49.82}}, "where_the_energy_is_at_the_end_eV": {"the_motion_of_all_that_left": 18.23, "the_motion_of_all_that_stayed": 4.58, "potential_energy": 13.76, "taken_up_by_friction": 13.44, "lost_in_changes_of_electronic_state": 0.29, "lost_by_the_total's_error": -0.32}, "some_steps": {"columns": ["fs", "the projectile's depth, Å", "its kinetic energy, eV", "its nearest atom, Å", "the slab's kinetic energy, eV", "the potential energy, eV"], "rows": [[0.8, -4.85, 50.03, "Cl 3.69", 0.0, -0.03], [5.0, -4.2, 49.97, "Cl 3.22", 0.0, 0.04], [9.2, -3.55, 49.57, "Cl 2.83", 0.0, 0.43], [13.4, -2.9, 48.54, "Cl 2.54", 0.02, 1.45], [17.7, -2.25, 47.47, "Cl 2.42", 0.13, 2.42], [22.0, -1.6, 47.66, "Cl 2.49", 0.37, 2.0], [26.3, -0.95, 48.36, "Cl 2.74", 0.55, 1.11], [30.5, -0.31, 47.72, "Ge 2.66", 0.6, 1.7], [44.0, 1.43, 7.86, "Ge 1.36", 10.02, 32.45], [49.2, 1.5, 6.25, "Ge 1.77", 30.39, 13.38], [90.8, 0.25, 8.43, "Ge 2.56", 26.08, 15.56], [139.0, -2.48, 8.19, "Cl 2.53", 20.63, 20.39], [179.1, -4.97, 8.92, "Cl 4.09", 17.66, 21.52], [220.1, null, null, null, 15.14, 22.75], [682.1, null, null, null, 4.48, 14.05]]}}, "the_hardest_collision": {"about": "The step with the greatest force on the projectile, before anything had left. Its potential energy counts from the slab at rest and the projectile far away, and is a single point in each method on r²SCAN's structures. ", "fs": 44.0, "depth_Å": 1.43, "nearest_atom": "Ge", "distance_Å": 1.36, "r²SCAN_force_eV_per_Å": 101.9, "the_projectile's_kinetic_energy_eV": 7.86, "potential_energy_eV": {"r²SCAN": 32.45, "r²SCAN+rVV10": 32.22, "PBEsol": 31.12, "RPBE": 33.05}, "the_methods'_spread": "1.93 eV, which is 4% of the impact's energy"}, "starting_structure": {"about": "36 atoms at and beneath the first contact, relaxed in r²SCAN. All places are in Cartesian Å, with x and y from the aim, and z from the host's top. The line of flight crosses x = y = 0 at z = 4.02.", "cell": [[11.313, 11.313, 0.0], [-11.313, 11.313, 0.0], [0.0, 0.0, 28.1]], "r²SCAN_gap_on_these_k-points_eV": 1.06, "atoms": ["Cl 0.50 -2.32 2.03", "Cl -2.33 0.51 2.03", "Cl 3.33 0.50 2.03", "Cl 0.50 3.34 2.03", "Cl -5.16 -2.32 2.03", "Cl -2.32 -5.16 2.03", "Ge 1.02 -2.84 0.00", "Ge -2.85 1.02 0.00", "Ge 3.85 -0.02 0.00", "Ge -0.02 3.85 0.00", "Ge 2.81 -4.63 0.00", "Ge -4.64 2.81 0.00", "Ge 5.64 -1.80 0.00", "Ge -1.81 5.64 0.00", "Ge -1.81 -5.67 0.00", "Ge -5.68 -1.80 0.00", "Ge 1.97 -0.97 -1.25", "Ge -0.98 1.98 -1.25", "Ge -0.85 -3.80 -1.25", "Ge -3.81 -0.85 -1.25", "Ge 4.80 1.86 -1.25", "Ge 1.85 4.81 -1.25", "Ge 4.68 -3.67 -1.25", "Ge 0.50 0.51 -2.56", "Ge -2.33 -2.32 -2.56", "Ge 3.33 3.34 -2.56", "Ge 3.33 -2.32 -2.79", "Ge -2.33 3.34 -2.80", "Ge 0.50 -5.15 -2.79", "Ge -5.16 0.51 -2.79", "Ge -0.92 -0.91 -4.01", "Ge 1.91 1.92 -4.01", "Ge 1.92 -3.74 -4.17", "Ge -3.74 1.92 -4.17", "Ge 0.48 -2.30 -5.50", "Ge -2.30 0.48 -5.51"]}, "run_times": ["r²SCAN relaxation in VASP (192 atoms): 2,126 s on 32 vCPUs (Intel Xeon).", "single points of a free atom or molecule in VASP, in several spin states (r²SCAN), 2 runs (1 atoms): 32 to 35 s each on 16 vCPUs (AMD EPYC).", "a leg of a r²SCAN trajectory in VASP, 16 runs (193 atoms): 3,811 to 27,982 s each on 32 vCPUs (AMD EPYC, Intel Xeon).", "single points in VASP (r²SCAN, r²SCAN+rVV10, PBEsol, RPBE), 2 runs (192 to 193 atoms): 967 to 1,191 s each on 32 vCPUs (AMD EPYC).", "single points of a free atom or molecule in VASP, in several spin states (r²SCAN, r²SCAN+rVV10, PBEsol, RPBE) (1 atoms): 54 s on 16 vCPUs (AMD EPYC).", "r²SCAN single point in VASP, with Bader's charges by critic2 (192 atoms): 836 s on 32 vCPUs (AMD EPYC)."]}